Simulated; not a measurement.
{"formula": "Ba3PdGa3", "space_group": "Cmcm", "property": "orbital make-up of the electronic states", "method": {"name": "r²SCAN, with Löwdin's projections of the states", "program": "our DFT code", "known_error": "In our tests on 61 crystals, our DFT code and VASP agreed within 0.05 eV on a centre and 1 point on a share nine times in ten, but another choice of orbitals often changes a share by 10 to 60% of itself, and typically moves a centre by 0.1 eV, or by 0.3 for an early metal's d and 0.7 for a metal's p."}, "notes": ["Our DFT code projects the states on free atoms' orbitals, made orthogonal by Löwdin's method, and our own script averages over energy, so counts and shares are approximate.", "A shell's centre is the mean energy of the middle 80% of its filled states, over all its element's atoms, and its marks are the means around their 10% and 90% points. Its count includes its share of the bonds, so a formally empty shell has one too.", "Energies are from the Fermi level, and states are counted down to −12 eV, or −17 for Ba 5p, Ga 4s and Ga 4p. A shell may have gaps between its marks, so its centre is a mean and needn't be a level. Weight in a distant band can pull a mark far out, and the centre too.", "Densities of states are of both spins, and are converged to about 5%, except beside narrow peaks and in dips. Those at the Fermi level are averaged over about 0.1 eV, so beside a steep edge they take in its tail.", "The rest of the states lies in shells that aren't named, such as most elements' outer s, or in no orbital, as between the atoms. Most metals' empty p shells aren't projected on, so their neighbours' counts and shares take in part of that weight.", "The empty d shell of Ba is projected on for the shares, and not for the counts.", "The d shell of Ba is wide enough to take in part of the neighbours' states, so its weight at the Fermi level can be too high.", "These states are calculated without spin–orbit coupling, which would split Ba 5p."], "values": {"filled_shells": {"Ba 5p": {"electrons_per_atom": 5.9, "centre_eV": -14.09, "lower_mark_eV": -14.5, "upper_mark_eV": -13.7}, "Pd 4d": {"electrons_per_atom": 9.4, "centre_eV": -2.99, "lower_mark_eV": -3.7, "upper_mark_eV": -2.3}, "Ga 4s": {"electrons_per_atom": 1.4, "centre_eV": -6.04, "lower_mark_eV": -8.0, "upper_mark_eV": -2.5}, "Ga 4p": {"electrons_per_atom": 2.7, "centre_eV": -1.99, "lower_mark_eV": -7.3, "upper_mark_eV": -0.3}}, "states_at_the_fermi_level_per_eV_per_atom": 0.65, "mean_states_per_eV_per_atom_in_ranges_from_the_fermi_level": {"−1.5 to 0 eV": 0.62, "−0.3 to 0 eV": 0.66, "0 to 0.3 eV": 0.72, "0 to 1.5 eV": 0.65}, "shares_at_the_fermi_level_percent": {"Ba 5d": 44, "Ga 4p": 43, "Pd 4d": 4, "Ga 4s": 2, "the rest": 7}, "states_at_the_fermi_level_per_eV_per_atom_of_its_element": {"Ba 5d": 0.67, "Pd 4d": 0.18, "Ga 4s": 0.029, "Ga 4p": 0.65}}, "structure": {"cell": {"a": 4.882, "b": 11.914, "c": 14.321}, "sites": [["Ba", "4c", 0, 0.0552, 0.25], ["Ba", "8f", 0, 0.2298, 0.5988], ["Pd", "4a", 0, 0, 0], ["Ga", "4c", 0, 0.3542, 0.25], ["Ga", "8f", 0, 0.4732, 0.0836]], "relaxed_in": "r²SCAN", "starting_structure": "a calculated one from the Alexandria database"}, "ground_state": {"method": "r²SCAN", "program": "our DFT code", "energy_above_hull_meV_per_atom": 92, "magnetic_order": "none"}, "notes_on_the_results": {"notes": ["Within 1.5 eV of the Fermi level the density of states, per eV and atom and averaged over about 0.1 eV, is highest (0.91) at +0.75 eV. It stays above half of that from −0.58 to +0.93 eV. Within 1.5 eV of the Fermi level it is lowest (0.38) at −0.65 eV."]}, "run_times": {"this_property": ["Our DFT code, r²SCAN single point with density of states, 2 runs (14 atoms, 192 k-points, 1,125-point k-mesh for the density of states): 82 to 87 s each on 16 vCPUs (Intel Xeon).", "Of these, the runs added for the analysis of the shells (methods run: r²SCAN) used 22 vCPU-minutes.", "Of these, the runs added for the analysis of the Fermi level (methods run: r²SCAN) used 23 vCPU-minutes.", "A calculation may also rest on runs that weren't added for it."]}}